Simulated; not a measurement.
{"formula": "Ti8In", "space_group": "I4/mmm", "property": "relaxed structure and formation energy", "method": {"name": "r²SCAN", "program": "dft", "known_error": "On alloys and other crystals with few anions or none in our tests, it missed measured formation enthalpies by 0.05 eV per atom and volumes by 1.5% on average. Its competing phases and elements may have used one too. Put on one zero, their energies agreed within 0.13 meV per atom in nine of ten, but about one magnetic run in fifty ended in another state."}, "notes": ["A learned potential took the relaxation's first steps, and DFT finished it. No distortion of lower symmetry was looked for, except any that an order of spins or orbitals brings, so the crystal may be unstable against one.", "The hull is built from a list of measured and predicted phases of these elements, in the same method. Most of those were relaxed by a learned potential and then loosely by DFT, which in a few left the potential's cell as it was.", "In our tests the cohesive energies of 22 transition metals missed by 0.4 eV per atom on average, and a compound carries its elements' errors in proportion.", "The states at the Fermi level are averaged over about 0.1 eV.", "A label such as Ti1 counts that element's sites, in the structure's order.", "The formation energy is relative to ω-Ti (lower in r²SCAN than its usual form) and tetragonal In.", "Our list of phases has no other structure of this formula, so none was compared."], "caution": "Some of these results are doubtful; see the notes after them.", "values": {"formation_energy_eV_per_atom": -0.053, "energy_above_hull_meV_per_atom": 33, "cohesive_energy_eV_per_atom": 4.48, "band_gap_eV": 0.0, "states_at_fermi_level_per_eV_per_atom": 0.92, "unenhanced_sommerfeld_coefficient_mJ_per_K2_per_mol_of_atoms": 2.17, "density_g_per_cm3": 5.17, "volume_Å3_per_atom": 17.77, "magnetic_order": "antiferromagnetic", "kind_of_order_is_decided_in_this_method": false, "net_moment_μB_per_formula_unit": 0.0, "dimensions_of_bonding": 3, "is_polar": false, "nearest_neighbours_Å": {"Ti–Ti": 2.82, "Ti–In": 2.95}, "neighbours": {"Ti1": "10 Ti at 2.82 to 3.06 Å and 2 In at 2.95 Å [cuboctahedron]", "Ti2": "11 Ti at 2.86 to 2.94 Å and 1 In at 3.03 Å [cuboctahedron]", "In": "12 Ti (8 at 2.95 and 4 at 3.03 Å) [cuboctahedron]"}, "lowest_mixture_of_other_formulas": [{"formula": "Ti", "share_of_atoms": 0.556}, {"formula": "Ti3In", "space_group": "Pm-3m", "share_of_atoms": 0.444, "formation_energy_eV_per_atom": -0.194, "structure_is_from": "the Materials Project"}], "energy_above_that_mixture_meV_per_atom": 33}, "structure": {"cell": {"a": 8.929, "c": 4.011}, "sites": [["Ti", "8h", 0.3287, 0.3287, 0], ["Ti", "8i", 0.339, 0, 0], ["In", "2a", 0, 0, 0]], "relaxed_in": "r²SCAN", "before_relaxation": {"source": "a calculated one from the Alexandria database", "space_group": "I4/mmm", "cell": {"a": 8.948, "c": 3.981}, "sites": [["Ti", "8h", 0.3278, 0.3278, 0], ["Ti", "8i", 0.3389, 0, 0], ["In", "2a", 0, 0, 0]]}}, "notes_on_the_results": {"notes": ["The relaxed crystal is itself among the listed phases, one from Alexandria.", "The magnetic order is undecided, since the lowest states are too close to rank with confidence. DFT often gives a metal weak moments that the real one lacks, so this one's may not be real."]}, "run_times": {"relaxation_and_ground_state": ["The learned potential PET-MAD, first guess at the structure, which DFT may not use (9 atoms): 17 s on 4 vCPUs (AMD EPYC).", "r²SCAN single point, 7 runs (9 atoms): from 8 s (320 k-points, light settings) to 21 s (320 k-points, spin-polarised, light settings) on 4 vCPUs (AMD EPYC), summing to 99 s.", "r²SCAN single point, 7 runs (spin-polarised): from 13 s (9 atoms, 320 k-points, light settings) to 46 s (9 atoms, 648 k-points) on 16 vCPUs (AMD EPYC), summing to 2.8 min.", "r²SCAN relaxation, 3 runs (9 atoms, 5 steps): from 7 s (320 k-points) to 75 s (648 k-points, spin-polarised) on 16 vCPUs (AMD EPYC), summing to 91 s.", "r²SCAN single point with band energies (9 atoms, 648 k-points, bands at 224 k-points, spin-polarised): 56 s on 16 vCPUs (AMD EPYC).", "Together these used 92 vCPU-minutes."]}}